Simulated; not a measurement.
{"formula": "TlInO2", "space_group": "R-3m", "property": "spin–orbit splittings at the band edges", "method": {"name": "r²SCAN with spin–orbit coupling", "program": "dft", "known_error": "In our tests on 11 semiconductors with no atom heavier than tellurium, r²SCAN's split-off energies were typically 5% under the measured ones (in Carrier and Wei, arXiv:cond-mat/0403409), while its gaps are usually too narrow, and its spin splittings have had only one test against measurement (Sakano et al., arXiv:1205.3005)."}, "notes": ["The bands, and so the gap, were made self-consistent with spin–orbit coupling, with no atom moved.", "The crystal has an inversion, which with time reversal keeps every level twofold, so no band's spins are split.", "Coordinates of k are in the reciprocal axes of the conventional cell.", "The remaining notes are on the crystal's structure and ground state.", "The gap of an oxide of Zn, Cd, In or tetravalent Sn in r²SCAN is often half the real one.", "With spin–orbit coupling a gap in r²SCAN is usually too narrow, so it needn't be nearer the real one than the gap without."], "structure": {"cell": {"a": 3.328, "c": 19.339}, "sites": [["Tl", "3a", 0, 0, 0], ["In", "3b", 0, 0, 0.5], ["O", "6c", 0, 0, 0.2238]], "relaxed_in": "r²SCAN", "starting_structure": "a calculated one from the Materials Project"}, "values": {"r²SCAN_gap_without_the_coupling_eV": 1.0, "r²SCAN_gap_with_the_coupling_eV": 0.87, "valence_top_at": "near k = (0.26, 0.27, 0.02)", "conduction_bottom_at": "zone-boundary point k = (0, 0.5, 1)", "valence_spin_splitting_meV": 0, "valence_spin_splitting_coefficient_α_eV_Å": 0, "conduction_spin_splitting_meV": 0, "conduction_spin_splitting_coefficient_α_eV_Å": 0}, "ground_state": {"method": "r²SCAN", "program": "dft", "energy_above_hull_meV_per_atom": 70, "magnetic_order": "none"}, "notes_on_the_results": {"notes": ["Without the coupling, neither edge is a threefold level that lies clear of the other bands, so no split-off energy is given."]}, "run_times": {"this_property": ["r²SCAN+SOC single point with band energies (4 atoms, 196 k-points, with a search for the band edges over many further k-points): 10 s on 4 vCPUs (Intel Xeon)."]}}